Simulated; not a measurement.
{"formula": "BaPd2Al", "space_group": "R-3m", "property": "plasma frequency and Fermi velocity", "method": {"name": "r²SCAN", "program": "The DFT code and BoltzTraP2 26.3.1", "known_error": "In our tests on 28 metals, its plasma frequencies missed the measured ones by 13% in the median and were mostly too high, most of all in the magnets Fe and FeSn, at 1.7 and 2.6 times the measured."}, "notes": ["BoltzTraP2 interpolated the bands from 1794 irreducible k-points. The sums over the Fermi surface are at 300 K, without spin–orbit coupling. The plasma frequency is Drude's, unscreened. All electrons are taken to have one mean free path λ, which isn't calculated. Correlations that make electrons heavier are left out."], "values": {"plasma_frequency_eV": 4.6, "rms_fermi_velocity_1e5_m_per_s": 6.34, "resistivity_times_mean_free_path_1e-16_ohm_m2": 15.8, "lowest_plasma_frequency_eV": 2.53, "highest_plasma_frequency_eV": 5.35, "resistivity_times_mean_free_path_along_best_axis_1e-16_ohm_m2": 12.3, "resistivity_times_mean_free_path_along_worst_axis_1e-16_ohm_m2": 36.3}, "structure": {"cell": {"a": 4.387, "c": 17.127}, "sites": [["Ba", "3a", 0, 0, 0], ["Pd", "6c", 0, 0, 0.1976], ["Al", "3b", 0, 0, 0.5]], "relaxed_in": "r²SCAN", "starting_structure": "a calculated one from the Alexandria database"}, "ground_state": {"method": "r²SCAN", "program": "dft", "energy_above_hull_meV_per_atom": 20, "magnetic_order": "none"}, "notes_on_the_results": {"notes": ["The plasma frequency is 5.35 eV in the ab plane and 2.53 along c, with a root mean square of 4.60. On their own k-mesh, these sums have 0.48 states per eV and atom at the Fermi level.", "The resistivity times λ is 12.3 × 10⁻¹⁶ Ω m² in the ab plane and 36.3 along c, with a harmonic mean of 15.8.", "The remaining notes are on the crystal's structure and ground state.", "The crystal lies 20 meV per atom above another structure of this formula, one from OQMD in space group Pmmn."]}, "run_times": {"this_property": ["r²SCAN single point with band energies, 5 runs (4 atoms, 500 k-points): from 11 s (bands at 98 k-points) to 16 s (bands at 320 k-points) on 4 vCPUs (Intel Xeon), summing to 68 s.", "r²SCAN single point with band energies, 2 runs (4 atoms, 500 k-points): 7 s (bands at 638 k-points) and 8 s (bands at 1,794 k-points) on 16 vCPUs (AMD EPYC).", "BoltzTraP2, band interpolation and Boltzmann transport, 4 runs (4 atoms, 3 bands): from 7 s (98 irreducible k-points) to 23 s (1,794 irreducible k-points) on 4 vCPUs (AMD EPYC), summing to 48 s.", "Together these used 12 vCPU-minutes."]}}